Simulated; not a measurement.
{"formula": "Sn2SiF8", "space_group": "C2/m", "property": "refractive index and optical absorption", "method": {"name": "r²SCAN+rVV10 by independent particles, moved to HSE06's gap, without excitons, local fields, phonons or spin–orbit coupling", "program": "dft", "known_error": "In our tests on 54 crystals with direct gaps over 1.2 eV, it missed the refractive index measured below the gap by 3% on average, while Abbe numbers were about a quarter too high, and absorption near the edge was often only half the measured."}, "notes": ["Local fields would lower the index and the absorption most for light polarised perpendicular to its layers. In our tests on four layered semiconductors, that index less the one within the layers was 0.2 to 0.6 too high, so a large birefringence may be half the real one, and a small one many times too small or of the wrong sign.", "The onsets rest on HSE06's gap, which is too narrow in such halides, and leave out excitons, which lower a real edge and so take back part of that error. In our tests on five, that gap lay from 1.5 eV under the measured edge of absorption to 0.3 above it.", "Coordinates of k are in the reciprocal axes of the conventional cell.", "The remaining notes are on the crystal's structure and ground state.", "The gap of a halide in r²SCAN+rVV10 is typically 25 to 35% too narrow, by our tests."], "structure": {"cell": {"a": 9.363, "b": 6.965, "c": 5.282, "beta": 105.7}, "sites": [["Sn", "4i", 0.3515, 0, 0.7142], ["Si", "2a", 0, 0, 0], ["F", "4i", 0.1092, 0, 0.7936], ["F", "4i", 0.402, 0, 0.1254], ["F", "8j", 0.1086, 0.1716, 0.1867]], "relaxed_in": "r²SCAN+rVV10", "starting_structure": "a calculated one from the Alexandria database"}, "values": {"refractive_index_at_long_wavelengths": 1.63, "electronic_permittivity": 2.67, "refractive_index_at_589_nm": 1.66, "refractive_index_at_589_nm_by_polarisation": {"at 26° from c": 1.64, "along b": 1.67, "at 10° from a": 1.68}, "birefringence_at_long_wavelengths": 0.038, "birefringence_at_589_nm": 0.046, "abbe_number": 31, "onset_of_direct_absorption_at_1_per_μm_eV": 5.42, "onset_above_band_gap_eV": 0.09, "onset_of_direct_absorption_at_10_per_μm_eV": 5.81, "direct_absorption_at_589_nm_per_μm": 0, "efficiency_of_an_ideal_solar_cell_0.5_μm_thick_by_direct_absorption_percent": 0.0}, "ground_state": {"method": "r²SCAN+rVV10", "program": "dft", "energy_above_hull_meV_per_atom": 24, "magnetic_order": "none"}, "notes_on_the_results": {"notes": ["Every transition is moved up by 0.76 eV, which makes the least direct gap 5.35 eV, as in HSE06. That is also its band gap, to within 0.02 eV.", "The transition across r²SCAN+rVV10's least direct gap, at the zone-boundary point k = (1, 0, −0.5), is forbidden or nearly so: its Kane energy 2|p|²/m is under 0.01 eV. The first transition at that point whose mean Kane energy is 1 eV or more lies 0.57 eV higher.", "Some polarisation reaches 1 per μm at 5.38 eV, and at 5.50 eV all of them do, a spread of 0.12 eV. The first polarisation lies at 12° from a and the last along b, 90° apart.", "Up to 12 eV, the mean ε₂, smoothed, has peaks of 3.9 at 6.1 eV, 2.5 at 8.3 eV and 2.0 at 9.3 eV."]}, "run_times": {"this_property": ["HSE06 single point with band energies (11 atoms, 36 k-points, bands at 5 k-points): 15 s on 16 vCPUs (AMD EPYC).", "r²SCAN+rVV10 single point with independent-particle optics, 2 runs (11 atoms, 105 k-points): 16 s (1 k-point for the optics, 23 empty bands) and 4.5 min (36 empty bands) on 4 vCPUs (AMD EPYC).", "Together these used 23 vCPU-minutes."]}}